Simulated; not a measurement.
{"formula": "Be2GeSiAs4", "space_group": "I-4", "property": "phonon spectrum", "method": {"name": "harmonic phonons by finite displacements in r²SCAN", "program": "The DFT code for the forces and phonopy 4.13 for the interpolation, with our own scripts for the force constants and sums", "known_error": "In our tests of r²SCAN on insulators without moments, the highest optical frequency at Γ, without any longitudinal shift, was typically 1.3% from the measured one (91 crystals) and the entropy at 298 K 1.2% (62), with nine in ten within about 6 and 4%, but one soft polar mode was 30% too low."}, "notes": ["The force constants are from frozen waves at 4 distinct wavevectors, on a superlattice that is at least 10 Å across.", "The LO–TO splitting is from Born charges and ε∞ found by perturbation theory with r²SCAN.", "The optical frequencies at Γ are without the shift of the longitudinal modes.", "The sums over the modes are given whether or not the crystal survives to each temperature, and leave out anharmonicity and thermal expansion.", "An instability between the calculated wavevectors could be missed, as could a weak one to a uniform strain.", "The Debye temperature is that of a Debye spectrum with the same mean frequency, and can lie far from the usual one, which rests on the sound waves.", "The dispersion's lines are in the reciprocal axes of the conventional cell, and run from Γ up to the wave that doubles the primitive cell. A point with * is interpolated, which is least sure for the lowest branches, and can make a real mode imaginary. At ζ = 0 the longitudinal modes have their shift for that direction.", "Wavevectors q are in the reciprocal axes of the conventional cell."], "values": {"has_imaginary_modes": false, "highest_frequency_cm-1": 552, "optical_frequencies_at_gamma_cm-1": [117, 117, 150, 156, 156, 171, 201, 205, 232, 272, 272, 276, 382, 396, 396, 484, 484, 517, 517, 531, 550], "highest_longitudinal_frequency_at_gamma_cm-1": 552, "frequencies_at_zone_boundary_cm-1": {"q = (1/2, 1/2, 0)": [82, 84, 85, 92, 108, 110, 145, 152, 186, 191, 227, 229, 276, 278, 278, 395, 399, 409, 500, 502, 510, 511, 532, 549], "q = (0, 0, 1)": [88, 88, 102, 102, 113, 126, 126, 134, 160, 165, 232, 233, 277, 277, 277, 385, 401, 401, 488, 488, 531, 531, 540, 550], "q = (1/2, 0, 1/2)": [91, 103, 114, 116, 128, 136, 158, 162, 166, 179, 196, 208, 265, 280, 280, 379, 401, 403, 492, 500, 504, 508, 520, 524]}, "dispersion_cm-1": {"(ζ, 0, 0)": {"ζ = 0": [0, 0, 0, 117, 117, 150, 156, 157, 171, 201, 205, 232, 272, 274, 276, 382, 396, 400, 484, 486, 517, 526, 531, 550], "ζ = 1/4*": [52, 62, 78, 124, 129, 132, 142, 163, 173, 198, 202, 221, 268, 277, 278, 380, 399, 401, 487, 490, 512, 520, 523, 536], "ζ = 1/2*": [95, 100, 106, 113, 138, 147, 152, 158, 162, 184, 194, 207, 265, 281, 281, 379, 402, 403, 490, 500, 503, 508, 521, 524], "ζ = 3/4*": [98, 99, 106, 117, 119, 130, 137, 141, 166, 170, 214, 221, 271, 280, 280, 382, 402, 403, 490, 494, 518, 525, 526, 537], "ζ = 1": [88, 88, 102, 102, 113, 126, 126, 134, 160, 165, 232, 233, 277, 277, 277, 385, 401, 401, 488, 488, 531, 531, 540, 550]}, "(ζ, ζ, 0)": {"ζ = 0": [0, 0, 0, 117, 117, 150, 156, 157, 171, 201, 205, 232, 272, 274, 276, 382, 396, 400, 484, 486, 517, 526, 531, 550], "ζ = 1/8*": [33, 40, 62, 117, 129, 136, 144, 162, 172, 201, 205, 226, 271, 273, 278, 381, 398, 401, 486, 488, 516, 522, 527, 543], "ζ = 1/4*": [62, 81, 106, 112, 117, 128, 138, 154, 169, 204, 212, 219, 269, 275, 280, 383, 400, 403, 490, 495, 515, 516, 520, 535], "ζ = 3/8*": [81, 92, 98, 102, 112, 119, 122, 163, 172, 198, 223, 226, 272, 277, 280, 390, 400, 407, 495, 503, 509, 514, 526, 542], "ζ = 1/2": [82, 84, 85, 92, 108, 110, 145, 152, 186, 191, 227, 229, 276, 278, 278, 395, 399, 409, 500, 502, 510, 511, 532, 549]}, "(0, 0, ζ)": {"ζ = 0": [0, 0, 0, 117, 117, 152, 156, 156, 172, 201, 205, 232, 272, 272, 277, 385, 396, 396, 484, 484, 517, 517, 541, 552], "ζ = 1/4*": [26, 26, 44, 116, 116, 146, 152, 152, 164, 207, 211, 227, 273, 273, 278, 385, 397, 397, 486, 486, 518, 518, 540, 552], "ζ = 1/2*": [52, 52, 84, 113, 113, 133, 142, 142, 151, 210, 218, 224, 275, 275, 278, 385, 399, 399, 488, 488, 522, 522, 540, 551], "ζ = 3/4*": [75, 75, 107, 107, 112, 132, 132, 132, 140, 190, 227, 231, 276, 276, 277, 385, 400, 400, 489, 489, 528, 528, 540, 551], "ζ = 1": [88, 88, 102, 102, 113, 126, 126, 134, 160, 165, 232, 233, 277, 277, 277, 385, 401, 401, 488, 488, 531, 531, 540, 550]}}, "density_of_states": {"bin_width_cm-1": 40, "percent_of_modes": [0, 3, 15, 15, 7, 9, 9, 3, 0, 5, 8, 0, 16, 9]}, "mean_frequency_cm-1": 284, "mean_frequency_by_element_cm-1": {"Be": 488, "Ge": 201, "Si": 351, "As": 185}, "debye_temperature_of_the_mean_frequency_K": 544, "widest_gap_cm-1": 96, "branch_groups": [{"branches": 12, "range_cm-1": [0, 233], "kinetic_energy_percent": {"As": 81, "Ge": 11}}, {"branches": 3, "range_cm-1": [265, 283], "kinetic_energy_percent": {"Ge": 54, "As": 46}}, {"branches": 3, "range_cm-1": [379, 409], "kinetic_energy_percent": {"Si": 80, "As": 18}}, {"branches": 6, "range_cm-1": [484, 552], "kinetic_energy_percent": {"Be": 93}}], "zero_point_energy_meV_per_atom": 52.7, "vibrational_free_energy_meV_per_atom": {"50 K": 52, "100 K": 50, "200 K": 38, "298 K": 17, "600 K": -85, "1000 K": -278}, "vibrational_entropy_J_per_K_mol_atoms": {"50 K": 1.8, "100 K": 6.7, "200 K": 16.4, "298 K": 24.1, "600 K": 39.8, "1000 K": 52.2}, "isochoric_heat_capacity_J_per_K_mol_atoms": {"50 K": 4.3, "100 K": 10.3, "200 K": 17.5, "298 K": 20.8, "600 K": 23.7, "1000 K": 24.5}, "isochoric_specific_heat_at_298_K_J_per_g_K": 0.398, "mean_on_site_force_constant_N_per_m": {"Be": 131, "Ge": 206, "Si": 223, "As": 191}, "rms_displacement_along_one_axis_at_298_K_Å": {"Be": 0.092, "Ge": 0.079, "Si": 0.078, "As": 0.077}, "rms_displacement_along_one_axis_at_0_K_Å": {"Be": 0.066, "Ge": 0.039, "Si": 0.047, "As": 0.039}, "rms_displacement_by_axis_at_298_K_Å": {"Be": {"c": 0.093, "perpendicular to c": 0.092}, "Ge": {"c": 0.079, "perpendicular to c": 0.078}, "Si": {"c": 0.079, "perpendicular to c": 0.078}, "As": {"c": 0.078, "perpendicular to c": 0.077}}}, "structure": {"cell": {"a": 5.367, "c": 10.745}, "sites": [["Be", "2a", 0, 0, 0], ["Be", "2c", 0, 0.5, 0.25], ["Ge", "2b", 0, 0, 0.5], ["Si", "2d", 0, 0.5, 0.75], ["As", "8g", 0.2274, 0.2441, 0.1273]], "relaxed_in": "r²SCAN", "starting_structure": "a calculated one from the Open Quantum Materials Database"}, "ground_state": {"method": "r²SCAN", "program": "dft", "energy_above_hull_meV_per_atom": 0, "magnetic_order": "none"}, "notes_on_the_results": {"notes": ["The zone's boundary is listed only where a wave doubles the cell. The softest mode there has 62% of its kinetic energy on As and 35% on Ge, and moves the atoms mostly perpendicular to c.", "The remaining notes are on the crystal's structure and ground state.", "At its size, the gap in r²SCAN is typically 20 to 40% too narrow, by our tests, and can be under half the real one."]}, "run_times": {"this_property": ["r²SCAN single point (8 atoms, 8×8×8 k-mesh): 30 s on 4 vCPUs (AMD EPYC).", "r²SCAN single point, 58 runs: from 14 s (8 atoms, 8×8×8 k-mesh) to 62 s (16 atoms, 256 k-points) on 16 vCPUs (AMD EPYC), summing to 27 min.", "r²SCAN DFPT permittivity and Born charges with their ground state (8 atoms, 128 k-points, 432-point k-mesh for the density and further k-points of its own for the field's response): 68 s on 16 vCPUs (AMD EPYC).", "phonopy, phonon spectrum and thermal properties from given force constants (8 atoms): 3 s on 4 vCPUs (AMD EPYC).", "phonopy, phonon density of states from given force constants (8 atoms): 3 s on 4 vCPUs (AMD EPYC).", "phonopy, phonon dispersion from given force constants (8 atoms): 1 s on 4 vCPUs (AMD EPYC).", "Together these used 7.5 vCPU-hours."]}}